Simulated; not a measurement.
{"formula": "Ca2CdBiP", "space_group": "Cmc2_1", "property": "spin–orbit splittings at the band edges", "method": {"name": "r²SCAN with spin–orbit coupling", "program": "dft", "known_error": "In our tests on 11 semiconductors with no atom heavier than tellurium, r²SCAN's split-off energies were typically 5% under the measured ones (in Carrier and Wei, arXiv:cond-mat/0403409), while its gaps are usually too narrow, and its spin splittings have had only one test against measurement (Sakano et al., arXiv:1205.3005)."}, "notes": ["The bands, and so the gap, were made self-consistent with spin–orbit coupling, with no atom moved.", "Coordinates of k are in the reciprocal axes of the conventional cell.", "The remaining notes are on the crystal's structure and ground state.", "Without spin–orbit coupling, the gap in r²SCAN+rVV10 of a compound of Pb, Bi or Po can be far wider than the real one, as it is in PbTe and Bi₂Te₃.", "With spin–orbit coupling a gap in r²SCAN+rVV10 is usually too narrow, so it needn't be nearer the real one than the gap without."], "caution": "Some of these results are doubtful; see the notes after them.", "structure": {"cell": {"a": 4.403, "b": 16.171, "c": 7.617}, "sites": [["Ca", "4a", 0, 0.0356, 0], ["Ca", "4a", 0, 0.2247, 0.4114], ["Cd", "4a", 0, 0.4029, 0.1777], ["Bi", "4a", 0, 0.4181, 0.7874], ["P", "4a", 0, 0.1746, 0.7747]], "relaxed_in": "r²SCAN+rVV10", "starting_structure": "a calculated one from the Open Quantum Materials Database"}, "values": {"r²SCAN_gap_without_the_coupling_eV": 0.76, "r²SCAN_gap_with_the_coupling_eV": 0.56, "valence_top_at": "near k = (0.01, 0.96, 0)", "conduction_bottom_at": "near k = (0.01, 0.01, 0)", "valence_spin_splitting_meV": 35, "valence_spin_splitting_coefficient_α_eV_Å": 0.9, "conduction_spin_splitting_meV": 18, "conduction_spin_splitting_coefficient_α_eV_Å": 0.6}, "ground_state": {"method": "r²SCAN+rVV10", "program": "dft", "energy_above_hull_meV_per_atom": 12, "magnetic_order": "none"}, "notes_on_the_results": {"notes": ["Without the coupling, the valence edge at the zone-boundary point k = (0, 1, 0) has three levels within 495 meV. With it, the second pair of levels there lies 681 meV lower than the first, and the third 851 meV lower. The closest fit to one threefold level has a split-off energy of 645 meV, with the reverse of the coupling's sign in p orbitals. That doesn't count as a value, since levels so far apart may be unrelated, and fit by chance.", "Without the coupling, the conduction edge isn't a threefold level that lies clear of the other bands, so it gets no split-off energy.", "Spins at the valence edge: the band's two branches lie 35 meV apart. The edge lies 0.026 Å⁻¹ from the zone-boundary point k = (0, 1, 0), where time reversal makes them meet, and 8.7 meV higher than the band there. Near that point they part by 2αk, with a linear coefficient α of 0.90 eV Å along [1 0 0] and next to nothing across it. The edge's offset is partly in a direction with less splitting, and parts the levels only as 0.020 Å⁻¹ would at the largest α. The spins keep mostly to one axis, along [0 1 0]. Their component along it makes up 100% of their squared length, with each direction of k weighted by its splitting squared. Rashba's pattern makes up 50% of the spins' squared length, with the same weights.", "Spins at the conduction edge: the band's two branches lie 18 meV apart. The edge lies 0.015 Å⁻¹ from Γ, where time reversal makes them meet, and 4.2 meV lower than the band there. Near Γ they part by 2αk, with a linear coefficient α of 0.60 eV Å along [1 0 0], 0.29 along [0 1 0], and next to nothing at right angles to both. The spins circle round the point at right angles to k, in Rashba's pattern. Their component along any one axis makes up at most 82% of their squared length, with each direction of k weighted by its splitting squared. Rashba's pattern makes up 88% of the spins' squared length, with the same weights."]}, "run_times": {"this_property": ["r²SCAN single point, 2 runs (10 atoms): 10 s (45 k-points) and 55 s (160 k-points) on 4 vCPUs (Intel Xeon).", "r²SCAN single point with band energies (10 atoms, 80 k-points, bands at 130 k-points): 27 s on 16 vCPUs (Intel Xeon).", "r²SCAN single point with band energies (10 atoms, 80 k-points, bands at 20 k-points): 15 s on 4 vCPUs (Intel Xeon).", "r²SCAN+SOC single point with band energies (10 atoms, 72 k-points, with a search for the band edges over many further k-points): 71 s on 16 vCPUs (Intel Xeon).", "Together these used 31 vCPU-minutes."]}}